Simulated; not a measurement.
{"formula": "Sc4GeTe4", "space_group": "C2/m", "property": "Seebeck coefficient against doping and temperature", "of": {"carriers": "electrons"}, "method": {"name": "Boltzmann equation at a constant relaxation time, on r²SCAN's bands with spin–orbit coupling and without rVV10", "program": "The DFT code and BoltzTraP2 26.3.1", "known_error": "In our tests on six undoped semimetals at 300 K, it had the wrong sign in four, and missed the measured coefficients by 9 to 177 μV/K. In later tests with the DFT code on ScAs and WSi₂, whose bands overlap by over 1 eV, it had the right signs, and missed their small coefficients by up to 7 μV/K. Our only test on a doped crystal whose bands overlap by over 0.1 eV in r²SCAN was Cu₃SbSe₄, which is really a semiconductor, and there it missed measured coefficients by up to 340 μV/K. Our checks add no k-points between the lines that a note describes, so a value can occasionally be off by several times what they show, above all where many bands cross near an edge, as in a supercell."}, "notes": ["Each mass is that of one parabolic band with as many electrons and the same conductivity or Seebeck coefficient. Those are of the electrons alone, and count the undoped crystal's own among them.", "The values without an axis are for grains of all orientations side by side. In so low a symmetry the axes are the conductivity's principal ones, which are found anew at each doping and temperature.", "While one sign of carrier conducts, the coefficient depends on how the relaxation time changes with energy, and not on its length. The second set of values has scattering in proportion to the density of states, which in doped crystals missed measurements by more, nearly always falling short, and sometimes had the wrong sign. Among undoped semimetals it had the measured sign in CoSi, NbP, NbAs, TaAs and ScAs, but on r²SCAN's bands not in Fe₂VAl.", "Doping only moves the Fermi level in the static crystal's bands, which is crude at 10²¹ per cm³. Phonon drag and polarons are left out, and whether the crystal can be so doped or so heated isn't calculated."], "caution": "Some of these results are doubtful; see the notes after them.", "values": {"net_doping_per_cm3": [1e+18, 1e+19, 1e+20, 1e+21], "seebeck_coefficient_microvolt_per_K": {"300 K": [-21, -21, -22, -19], "600 K": [-31, -32, -35, -36], "900 K": [-34, -35, -40, -49]}, "seebeck_coefficient_with_scattering_by_density_of_states_microvolt_per_K": {"300 K": [5, 5, 1, -7], "600 K": [15, 15, 10, -10], "900 K": [18, 17, 14, -7]}, "seebeck_coefficient_by_axis_microvolt_per_K": {"best conducting": {"300 K": [-19, -20, -30, -21], "600 K": [-43, -43, -47, -42], "900 K": [-47, -48, -54, -58]}, "second": {"300 K": [-28, -29, -21, -19], "600 K": [-31, -32, -35, -35], "900 K": [-35, -36, -40, -47]}, "third": {"300 K": [-14, -14, -15, -15], "600 K": [-18, -18, -21, -27], "900 K": [-16, -16, -21, -37]}}, "conductivity_over_relaxation_time_1e18_per_ohm_m_s": {"300 K": [40, 41, 43, 72], "600 K": [42, 42, 44, 72], "900 K": [45, 45, 47, 71]}, "conductivity_over_relaxation_time_by_axis_1e18_per_ohm_m_s": {"best conducting": {"300 K": [43, 43, 47, 89], "600 K": [45, 45, 49, 88], "900 K": [49, 49, 52, 87]}, "second": {"300 K": [42, 43, 46, 74], "600 K": [44, 44, 46, 74], "900 K": [46, 46, 48, 72]}, "third": {"300 K": [36, 36, 38, 54], "600 K": [37, 37, 38, 53], "900 K": [39, 39, 40, 53]}}, "undoped_seebeck_coefficient_microvolt_per_K": {"300 K": -21, "600 K": -31, "900 K": -34}, "undoped_seebeck_coefficient_with_scattering_by_density_of_states_microvolt_per_K": {"300 K": 5, "600 K": 15, "900 K": 18}, "undoped_seebeck_coefficient_by_axis_microvolt_per_K": {"best conducting": {"300 K": -19, "600 K": -43, "900 K": -47}, "second": {"300 K": -28, "600 K": -31, "900 K": -35}, "third": {"300 K": -14, "600 K": -18, "900 K": -16}}, "undoped_conductivity_over_relaxation_time_1e18_per_ohm_m_s": {"300 K": 40, "600 K": 42, "900 K": 45}, "undoped_conductivity_over_relaxation_time_by_axis_1e18_per_ohm_m_s": {"best conducting": {"300 K": 43, "600 K": 45, "900 K": 49}, "second": {"300 K": 42, "600 K": 44, "900 K": 46}, "third": {"300 K": 36, "600 K": 37, "900 K": 39}}, "undoped_carriers_of_each_sign_per_cm3": {"300 K": 2.4e+20, "600 K": 2.6e+20, "900 K": 3.1e+20}, "fermi_level_above_the_conduction_band_bottom_eV": {"300 K": [0.16, 0.16, 0.18, 0.35], "600 K": [0.15, 0.15, 0.17, 0.35], "900 K": [0.13, 0.14, 0.16, 0.34]}, "conductivity_mass_in_electron_masses": {"300 K": [0.35, 0.35, 0.36, 0.47], "600 K": [0.38, 0.38, 0.39, 0.48], "900 K": [0.41, 0.41, 0.42, 0.51]}, "seebeck_mass_in_electron_masses": {"300 K": [0.97, 0.97, 0.99, 0.95], "600 K": [0.97, 0.97, 0.98, 0.95], "900 K": [0.97, 0.97, 0.97, 0.95]}, "highest_power_factor_over_relaxation_time_1e10_W_per_m_K2_s": {"300 K": 2.8, "600 K": 9.4, "900 K": 17}, "doping_at_that_power_factor_per_cm3": {"300 K": 5e+20, "600 K": 8e+20, "900 K": 1e+21}, "seebeck_coefficient_at_that_power_factor_microvolt_per_K": {"300 K": -22, "600 K": -38, "900 K": -49}, "overlap_of_these_bands_eV": 0.6}, "structure": {"cell": {"a": 13.596, "b": 4.059, "c": 10.013, "beta": 120.19}, "sites": [["Sc", "4i", 0.1911, 0, 0.2891], ["Sc", "4i", 0.4105, 0, 0.0923], ["Ge", "2a", 0, 0, 0], ["Te", "4i", 0.1949, 0, 0.799], ["Te", "4i", 0.3987, 0, 0.5968]], "relaxed_in": "r²SCAN+rVV10", "starting_structure": "a calculated one from the Alexandria database"}, "ground_state": {"method": "r²SCAN+rVV10", "program": "dft", "energy_above_hull_meV_per_atom": 3, "magnetic_order": "none"}, "notes_on_the_results": {"notes": ["The undoped crystal's own electrons and holes change the coefficient by 10 μV/K or more up to 10²⁰ per cm³ at 300 K, up to 10²¹ at 600 K and up to 10²¹ at 900 K, and the second set's often at heavier doping and lower temperature too. Those values hang on the overlap, and on giving electrons and holes the same relaxation time. r²SCAN can close a real gap. HSE06 gives these bands no gap.", "The bands have an overlap of 0.60 eV, against an overlap of 0.39 eV without spin–orbit coupling. A narrow gap or an overlap can change much with the method, and these results with it.", "Within 0.3 eV of their bottom, the conduction bands have minima at the zone-boundary point k = (0.5, 0.5, 0) (2 valleys) and at the zone-boundary point k = (1, 0, 0) (one valley, 0.07 eV higher). Here k is in the reciprocal axes of the conventional cell. Valleys with a barrier of under 15 meV between them count as one. Where two bands cross, the interpolation can make the crossing look like a valley.", "The sums count the calculated bands' states within 1.2 eV of the band edges, with BoltzTraP2's limit on the Fermi function's argument (fd._FD_XMAX) set to 60. For the second set, our script finds the mean squared velocity at each energy in bins of 0.005 meV, on up to eight randomly shifted k-meshes.", "BoltzTraP2 interpolated the bands from 1,913 k-points that symmetry leaves distinct, and misses further points near the edges by about 2 meV. The crystal's lattice planes lie up to 8.7 Å apart, so each k-point near a band edge was put on a line of 12 across the zone, at right angles to those planes. As a check, the sums were repeated with lines of half as many, and with a Fourier series that is smoother from one line to the next, and on a coarser mesh of the interpolated bands, each time with other random shifts. That changes the given tables of Seebeck coefficients and conductivities by 1% or less, with a coefficient's size taken as at least 86 μV/K and at most 500.", "If the real crystal has a gap, even HSE06 may leave it too narrow or closed, since the structure was relaxed without one, which can move the bonds that set it.", "The undoped values hang on the overlap, and the coefficient above all on the assumption that electrons and holes have the same relaxation time. At 300, 600 and 900 K the two sets disagree even in its sign, so the bands alone don't settle it.", "The highest power factor is sought among the dopings of 10¹⁷ to 10²¹ per cm³ that give the coefficient the carriers' own sign, and leave the Fermi level within 0.5 eV of the overlap. At 900 K it is still rising at one of those limits. At 300, 600 and 900 K its coefficient is under 100 μV/K in size, so the carriers' own conduction of heat would leave a poor thermoelectric.", "The remaining notes are on the crystal's structure and ground state.", "Spin–orbit coupling takes the ground state's density of states at the Fermi level from 0.09 to 0.12 per eV per atom."]}, "run_times": {"this_property": ["r²SCAN single point (9 atoms, 48 k-points): 9 s on 4 vCPUs (AMD EPYC).", "r²SCAN single point (9 atoms, 400 k-points): 13 s on 16 vCPUs (AMD EPYC).", "r²SCAN single point with band energies (9 atoms, 200 k-points, bands at 239 k-points): 25 s on 16 vCPUs (AMD EPYC).", "r²SCAN single point with band energies (9 atoms, 200 k-points, bands at 12 k-points): 28 s on 4 vCPUs (AMD EPYC).", "r²SCAN+SOC single point with band energies, 11 runs (9 atoms, 216 k-points): from 32 s (bands at 53 k-points) to 4.2 min (bands at 214 k-points) on 16 vCPUs, summing to 17 min.", "BoltzTraP2, band interpolation and Boltzmann transport, 3 runs (9 atoms, 11 bands): from 87 s (1,472 irreducible k-points) to 2.3 min (1,913 irreducible k-points) on 16 vCPUs, summing to 5.9 min.", "BoltzTraP2, band interpolation and Boltzmann transport (9 atoms, 11 bands, 1,913 irreducible k-points): 55 s on 4 vCPUs (Intel Xeon).", "BoltzTraP2, band interpolation and search for valleys (9 atoms, 11 bands, 631 irreducible k-points): 31 s on 4 vCPUs (AMD EPYC).", "Together these used 6.4 vCPU-hours."]}}